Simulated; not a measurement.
{"formula": "MgInSn", "space_group": "P2/m", "property": "plasma frequency and Fermi velocity", "method": {"name": "r²SCAN", "program": "The DFT code and BoltzTraP2 26.3.1", "known_error": "In our tests on 28 metals, its plasma frequencies missed the measured ones by 13% in the median and were mostly too high, most of all in the magnets Fe and FeSn, at 1.7 and 2.6 times the measured."}, "notes": ["BoltzTraP2 interpolated the bands from 11936 irreducible k-points. The sums over the Fermi surface are at 300 K, without spin–orbit coupling. The plasma frequency is Drude's, unscreened. All electrons are taken to have one mean free path λ, which isn't calculated. Correlations that make electrons heavier are left out.", "The remaining notes are on the crystal's structure and ground state.", "r²SCAN puts grey tin, the reference for Sn, about 0.1 eV per atom too far below white tin, the metal (against the real difference in Mehl et al., arXiv:2010.07168). So a metal's formation energy can be about 0.1 eV too high for each Sn atom, as our fit to measured intermetallics also finds, with a wide scatter. That changes its energy above the hull only where elemental Sn is a competing phase."], "caution": "The crystal's structure or ground state is in some doubt; see the notes after the results.", "values": {"plasma_frequency_eV": 8.15, "rms_fermi_velocity_1e5_m_per_s": 12.6, "resistivity_times_mean_free_path_1e-16_ohm_m2": 9.79, "lowest_plasma_frequency_eV": 7.45, "highest_plasma_frequency_eV": 8.55, "resistivity_times_mean_free_path_along_best_axis_1e-16_ohm_m2": 8.93, "resistivity_times_mean_free_path_along_worst_axis_1e-16_ohm_m2": 11.1}, "structure": {"cell": {"a": 5.861, "b": 3.133, "c": 8.524, "beta": 109.95}, "sites": [["Mg", "2m", 0.1632, 0, 0.2954], ["In", "2n", 0.2512, 0.5, 0.9953], ["Sn", "2n", 0.3025, 0.5, 0.6281]], "relaxed_in": "r²SCAN", "starting_structure": "a calculated one from the Alexandria database"}, "ground_state": {"method": "r²SCAN", "program": "dft", "energy_above_hull_meV_per_atom": 99, "magnetic_order": "none"}, "notes_on_the_results": {"notes": ["The plasma frequency is 8.55 eV along a, 8.41 along b and 7.45 normal to the ab plane, with a root mean square of 8.15. On their own k-mesh, these sums have 0.40 states per eV and atom at the Fermi level.", "The resistivity times λ is 8.93 × 10⁻¹⁶ Ω m² at 2° from a, 9.54 along b and 11.1 at 2° from the normal to the ab plane, with a harmonic mean of 9.79.", "The remaining notes are on the crystal's structure and ground state.", "The crystal's relaxation began in space group P-1 with 6 atoms in the primitive cell, and ended within 0.03 Å of the higher symmetry of space group P2/m.", "Another structure of this formula, one from Alexandria in space group P-62m, lies 33 meV per atom below the crystal."]}, "run_times": {"this_property": ["r²SCAN single point with band energies, 13 runs (6 atoms, 336 k-points): from 10 s (bands at 320 k-points) to 31 s (bands at 2,984 k-points) on 16 vCPUs, summing to 4.2 min.", "BoltzTraP2, band interpolation and Boltzmann transport, 3 runs (6 atoms, 6 bands): from 12 s (757 irreducible k-points) to 22 s (2,018 irreducible k-points) on 4 vCPUs (AMD EPYC), summing to 50 s.", "BoltzTraP2, band interpolation and Boltzmann transport, 2 runs (6 atoms, 6 bands): 72 s (5,722 irreducible k-points) and 6.0 min (11,936 irreducible k-points) on 32 vCPUs.", "Together these used 5.0 vCPU-hours."]}}